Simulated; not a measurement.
{"formula": "CuGe2P3", "space_group": "Cc", "property": "Pockels effect", "method": {"name": "r²SCAN perturbation theory for χ⁽²⁾, the Raman tensors, the Born charges and the vibrations at Γ, in a clamped cell at 0 K and at low optical frequency", "program": "The DFT code, with our own scripts for combining those by Veithen, Gonze and Ghosez's formula", "known_error": "The error of these figures isn't known, since our tests against measurement counted no such run."}, "notes": ["Copper's filled 3d levels lie too high in r²SCAN, which often makes the gap far too narrow, so the electrons' response may be several times too large."], "caution": "Some of these results are doubtful; see the notes after them.", "structure": {"cell": {"a": 6.535, "b": 11.348, "c": 6.549, "beta": 109.2}, "sites": [["Cu", "4a", 0, 0.0843, 0], ["Ge", "4a", 0.0035, 0.2477, 0.4945], ["Ge", "4a", 0.4824, 0.0823, 0.493], ["P", "4a", 0.1103, 0.078, 0.3638], ["P", "4a", 0.1195, 0.2469, 0.8781], ["P", "4a", 0.1354, 0.4179, 0.3748]], "relaxed_in": "r²SCAN", "starting_structure": "a calculated one from the Alexandria database"}, "values": {"largest_r_pm_per_V": null, "largest_n3r_pm_per_V": null, "largest_n3r_over_the_permittivity_along_the_field_pm_per_V": null}, "ground_state": {"method": "r²SCAN", "program": "dft", "energy_above_hull_meV_per_atom": 0, "magnetic_order": "none"}, "notes_on_the_results": {"notes": ["This run failed a check, so its figures are only in these notes, as calculated, and aren't given as values. In r²SCAN the gap is only 0.18 eV, under our limit of 0.3 eV, below which a response of third order may be far off. In r²SCAN the least direct gap is only 0.61 eV, under our limit of 0.7 eV, below which a response of third order depends strongly on the gap, and may not be converged.", "The electrons' response keeps r²SCAN's own gap, which is about 0.4 eV on its k-mesh, though a mesh can miss the band edges. The cell is clamped, as above its acoustic resonances, so the part that a piezoelectric strain adds is left out.", "r in pm/V, with its electrons' and its ions' parts in brackets, and x along a, y along b and z normal to both: r₁₁ = +2.89 (+3.18, −0.29), r₆₂ = −2.76 (−2.98, +0.22), r₂₁ = −2.73 (−3.00, +0.27), r₄₂ = +2.69 (+2.61, +0.08), r₂₃ = +2.54 (+2.84, −0.30), r₅₁ = +1.96 (+2.21, −0.25), and the other independent entries are smaller.", "The largest coefficient for any polarisation of the light and direction of the field is 4.38 pm/V, for light polarised at θ = 66° from z and φ = 118° from x, and a field at θ = 70° from z and φ = 117° from x. The clamped permittivity along that field is 17.3.", "Of that coefficient, taken as positive, the electrons give +4.65 pm/V and the ions −0.27. The ions' largest parts come from the vibrations at 398 cm⁻¹ (−0.15 pm/V, with its kinetic energy 77% on P and 23% on Ge) and 393 cm⁻¹ (−0.12 pm/V, with 77% on P and 23% on Ge).", "The electrons' refractive index n at low frequency is 3.895 for light polarised at θ = 68° from z and φ = 0° from x; 3.973 along b; 4.094 at θ = 22° from z and φ = 180° from x (x lies along a, and z is normal to a and b). A field E changes the refractive index n by −n³rE/2.", "The product n³r reaches 282 pm/V, for about the same light and field as r.", "The ratio of n³r to the clamped permittivity along the field reaches 16.4 pm/V, for about the same light and field as r.", "The remaining notes are on the crystal's structure and ground state.", "In r²SCAN, a gap as narrow as this crystal's is often half the real one, or less."]}, "run_times": {"this_property": ["r²SCAN DFPT Raman tensors and χ⁽²⁾ with their ground state (12 atoms, 4×4×4 k-mesh, 441-point k-mesh for the density and further k-points of its own for the field's response): 54 min on 16 vCPUs (AMD EPYC).", "r²SCAN DFPT Γ-point phonons, permittivity and Born charges with their ground state (12 atoms, 192 k-points, 1,300-point k-mesh for the density and further k-points of its own for the field's response): 7.3 min on 16 vCPUs (AMD EPYC).", "Together these used 16 vCPU-hours."]}}